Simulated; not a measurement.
{"material": "amorphous SiO₂/largely crystalline HfO₂ with an oxide layer of 75% Eu and 25% U", "family": "dipole layers between amorphous silica and largely crystalline hafnia", "design": {"dopant": "Eu", "codopant": "U", "share": 25}, "added_cations_1e14_per_cm2": {"Eu": 5.44, "U": 1.81}, "method": "Learned potentials made this structure. NEP89 quenched the two films, and PET-MAD relaxed them, and then, with every mass set to 25 u, melted the middle of the stack at 5000 K, held it at 3200 K for 4.5 ps, cooled it to 1400 K in 9 ps and then to 100 K, and relaxed it. r²SCAN in VASP at 420 eV (PAW, Γ point, dipole correction) then relaxed it for up to 12 steps, towards 0.12 eV/Å. Atoms tagged 0 stayed where the potentials put them, and those tagged 2 moved as one body. A threshold shift is the vacuum step of a blank, which is the same stack with a layer of HfO₂, less this stack's. The learned potential is poor for open 4f shells, so it melted Y in place of Eu, and only the DFT relaxation tells the two apart. There Eu is trivalent, with its 4f electrons held in the core, so their levels are left out of the gap. Our DFT code has no PAW file of Eu, Gd or Yb with 4f in the core, so VASP calculated these cells. The undoped ones are our DFT code's.", "check_against_measurements": "This method missed its check: for six elements, differences between mean shifts were 0.32 V off, where 0.25 was allowed and predicting no change gives 0.44. That supports a large change's direction, and not its size. The other quantities are unchecked. No measured shift was compared for Eu. No measured shift was compared for U.", "limits": "There is no silicon channel, gate metal or fixed charge, and the layer was put at the interface by hand. The potentials have no explicit long-range electrostatics. PET-MAD's energies favour large dipoles more than r²SCAN's do, so it probably exaggerates differences between layers. The slab's free faces can set its gap. The melt's height is fixed by an assumed volume for each oxide, which the added thickness mostly repeats.", "note": "This is one small glass. Its step scatters from glass to glass by 0.6 to 1.2 V, depending on the layer, so only the mean of many is a prediction. A state's shares are of its weight inside VASP's PAW spheres, and another division would give other shares.", "zero_of_the_shifts": "The blank only adds HfO₂ to HfO₂, which should shift nothing, yet its vacuum step lies 0.26 ± 0.05 V from that of the stack with no layer, for an unknown cause. So the zero of these shifts is unsure by about that much, and those from the blank were mostly more negative than the measured ones.", "threshold_shift_of_all_cells_V": {"mean": -0.337, "standard_error": 0.071, "cells": 123, "mean_from_the_stack_with_no_layer": -0.099}, "r2SCAN": {"vacuum_step_hafnia_less_silica_eV": -0.829, "slab_gap_eV": 1.275, "highest_filled_state_shares": {"Si": 0.0, "O": 0.94, "Hf": 0.06, "Eu": 0.0, "U": 0.0}, "lowest_empty_state_shares": {"Si": 0.0, "O": 0.01, "Hf": 0.0, "Eu": 0.0, "U": 0.99}, "threshold_shift_V": -0.679, "largest_force_left_eV_per_angstrom": 0.318, "dopants": {"Eu": {"effective_coordination_number": 5.69, "oxygen_bond_angstrom": 2.293, "share_of_its_oxygens_on_Si": 0.33, "share_of_its_oxygens_on_Hf": 0.74}, "U": {"effective_coordination_number": 4.91, "oxygen_bond_angstrom": 2.015, "share_of_its_oxygens_on_Si": 0.0, "share_of_its_oxygens_on_Hf": 0.7}}, "Si_O_Si_bridges": 41, "oxygens_on_one_Si": 14, "O_O_bonds": 0}, "structure_from_the_learned_potentials": {"cell_angstrom": [10.5, 10.5, 30.0], "elements": "Si O O O O O O Si O Si O O Si O Si Si O O O O O O O Si O Si Si Si O Si O O Si O Si O O O Si Si O O O O O O Si Si O O O O O O Si Si O O O O O Si Si O O O O Si O Si O Si O Hf Hf O Hf Hf Hf O O Hf Hf O O Hf Hf O Hf O O O O O O O Hf O Hf Hf O O O Hf O O O O O O Hf O O Hf O O O Hf O O O Hf O O O Hf O Hf O O O O O O O Hf Hf O Hf Hf O O O O O O Eu Eu O O O U O O Eu Eu O Eu O U O O O O Eu O O", "tags": "00010101010100010110011010101001110000010110100111100011001011001011111012222121222122121121212221111221221122111111122222211221112121211221211111111111111111111111111", "positions_angstrom": [[4.192, 7.309, 6.398], [10.113, 2.678, 7.074], [5.676, 0.878, 5.276], [3.618, 5.089, 12.531], [7.445, 2.252, 6.782], [1.104, 3.969, 12.946], [2.158, 2.069, 6.553], [4.672, 9.042, 11.664], [2.629, 6.923, 6.171], [2.118, 0.076, 11.895], [1.363, 6.406, 8.499], [4.589, 6.169, 10.178], [7.486, 5.762, 8.733], [6.693, 7.176, 8.62], [5.198, 10.013, 6.095], [8.515, 0.279, 9.913], [8.448, 8.192, 6.532], [7.695, 5.192, 10.217], [9.974, 8.6, 12.738], [10.499, 6.681, 6.131], [5.989, 3.708, 5.409], [2.968, 3.263, 10.925], [10.275, 7.588, 10.274], [3.377, 1.341, 7.349], [1.556, 9.181, 11.275], [1.363, 6.176, 6.871], [7.611, 7.018, 19.046], [5.959, 2.256, 6.159], [3.714, 10.353, 11.728], [1.162, 3.162, 7.235], [6.44, 9.789, 7.117], [9.154, 5.6, 12.46], [0.754, 6.314, 9.969], [9.789, 10.266, 10.771], [8.837, 1.728, 7.379], [5.156, 6.067, 6.039], [8.263, 9.516, 8.935], [6.666, 4.734, 7.779], [5.213, 7.354, 9.236], [9.013, 4.746, 11.065], [4.788, 8.552, 5.492], [1.51, 1.289, 10.981], [0.423, 0.166, 16.091], [4.737, 2.256, 7.259], [7.36, 0.483, 10.985], [1.644, 3.34, 8.79], [6.424, 5.077, 6.185], [6.727, 0.388, 12.458], [8.915, 7.276, 20.031], [3.258, 2.736, 13.593], [8.978, 3.244, 11.648], [8.926, 6.031, 8.049], [8.643, 1.626, 8.987], [3.774, 10.405, 6.765], [2.645, 3.742, 12.477], [9.354, 8.104, 16.819], [4.245, 7.67, 7.996], [7.83, 5.786, 5.684], [5.202, 8.694, 10.168], [1.404, 4.589, 6.548], [7.475, 6.414, 14.857], [10.487, 8.871, 11.216], [8.938, 6.659, 6.539], [8.978, 0.225, 6.767], [1.599, 0.257, 13.417], [2.813, 1.052, 8.846], [10.344, 5.0, 10.176], [2.24, 2.241, 9.881], [8.135, 7.172, 17.451], [3.554, 6.308, 11.461], [5.944, 9.447, 12.586], [8.029, 9.513, 7.325], [5.128, 10.192, 18.432], [9.621, 1.564, 24.297], [4.373, 9.397, 23.196], [0.874, 7.958, 24.72], [6.122, 1.562, 24.297], [1.656, 9.416, 17.134], [9.621, 6.813, 24.296], [4.28, 9.747, 21.02], [2.623, 8.28, 22.903], [7.871, 9.4, 23.199], [2.623, 6.81, 24.293], [4.226, 3.997, 21.014], [0.869, 5.517, 24.663], [0.872, 4.146, 23.194], [9.704, 9.247, 20.096], [7.867, 5.52, 24.669], [2.488, 3.46, 20.268], [0.69, 4.274, 21.043], [7.873, 2.712, 24.723], [3.331, 1.739, 19.43], [6.122, 3.032, 22.908], [1.225, 1.812, 20.879], [7.873, 7.961, 24.724], [4.372, 7.958, 24.722], [7.871, 4.15, 23.197], [5.484, 4.648, 15.605], [9.625, 3.633, 13.503], [6.137, 10.197, 20.333], [9.671, 3.221, 19.215], [2.622, 3.03, 22.902], [4.37, 2.709, 24.722], [2.502, 0.192, 20.569], [7.867, 0.27, 24.672], [9.61, 0.31, 22.712], [9.786, 5.012, 15.211], [2.482, 5.508, 16.047], [0.875, 2.708, 24.721], [2.618, 0.306, 22.711], [0.69, 5.06, 16.803], [2.983, 0.375, 16.61], [5.207, 6.25, 17.766], [4.972, 8.277, 17.634], [1.74, 10.019, 18.912], [7.437, 5.434, 19.29], [2.415, 4.49, 18.564], [0.873, 9.396, 23.195], [9.621, 8.284, 22.908], [6.117, 0.309, 22.712], [0.869, 0.267, 24.664], [4.372, 4.147, 23.195], [2.619, 5.556, 22.71], [8.208, 3.764, 21.134], [0.688, 3.102, 16.678], [6.122, 6.81, 24.296], [6.116, 5.559, 22.71], [4.423, 1.425, 17.575], [8.008, 0.391, 17.015], [0.868, 9.408, 21.124], [4.373, 0.267, 24.667], [6.453, 8.134, 19.244], [6.123, 8.283, 22.908], [7.928, 9.55, 21.043], [9.61, 5.56, 22.711], [6.948, 10.271, 15.59], [9.745, 2.157, 20.853], [9.622, 3.034, 22.908], [2.622, 1.56, 24.295], [9.52, 5.141, 20.158], [4.372, 5.516, 24.666], [7.628, 3.657, 14.32], [3.077, 8.047, 17.252], [8.018, 3.45, 17.033], [3.956, 7.69, 12.221], [7.783, 0.238, 13.728], [1.843, 1.844, 15.179], [5.344, 2.845, 14.294], [10.024, 8.921, 18.045], [6.5, 1.534, 19.995], [5.828, 1.65, 12.69], [7.588, 4.923, 15.983], [8.758, 8.826, 15.459], [5.821, 8.726, 15.989], [9.449, 6.981, 14.058], [9.978, 10.398, 14.124], [0.13, 7.324, 16.136], [9.579, 1.738, 17.499], [3.51, 2.903, 16.319], [4.006, 4.742, 17.125], [9.493, 0.658, 19.565], [10.329, 5.656, 18.441], [5.18, 3.364, 18.177], [5.621, 1.276, 15.854], [6.208, 3.636, 20.16], [2.009, 6.339, 10.981], [10.117, 2.004, 14.397]]}, "structure_after_r2SCAN": {"cell_angstrom": [10.5, 10.5, 30.0], "elements": "Si O O O O O O Si O Si O O Si O Si Si O O O O O O O Si O Si Si Si O Si O O Si O Si O O O Si Si O O O O O O Si Si O O O O O O Si Si O O O O O Si Si O O O O Si O Si O Si O Hf Hf O Hf Hf Hf O O Hf Hf O O Hf Hf O Hf O O O O O O O Hf O Hf Hf O O O Hf O O O O O O Hf O O Hf O O O Hf O O O Hf O O O Hf O Hf O O O O O O O Hf Hf O Hf Hf O O O O O O Eu Eu O O O U O O Eu Eu O Eu O U O O O O Eu O O", "tags": "00010101010100010110011010101001110000010110100111100011001011001011111012222121222122121121212221111221221122111111122222211221112121211221211111111111111111111111111", "positions_angstrom": [[4.192, 7.309, 6.398], [10.113, 2.678, 7.074], [5.676, 0.878, 5.276], [3.708, 5.126, 12.532], [7.445, 2.252, 6.782], [1.244, 3.99, 12.938], [2.158, 2.069, 6.553], [4.752, 9.065, 11.664], [2.629, 6.923, 6.171], [2.24, 0.113, 11.905], [1.363, 6.406, 8.499], [4.624, 6.173, 10.19], [7.486, 5.762, 8.733], [6.693, 7.176, 8.62], [5.198, 10.013, 6.095], [8.602, 0.272, 9.897], [8.448, 8.192, 6.532], [7.744, 5.195, 10.222], [10.036, 8.739, 12.657], [10.499, 6.681, 6.131], [5.989, 3.708, 5.409], [3.064, 3.312, 10.874], [10.359, 7.628, 10.265], [3.377, 1.341, 7.349], [1.68, 9.227, 11.254], [1.363, 6.176, 6.871], [7.906, 7.134, 19.124], [5.959, 2.256, 6.159], [3.831, 10.399, 11.732], [1.162, 3.162, 7.235], [6.44, 9.789, 7.117], [9.25, 5.631, 12.476], [0.801, 6.329, 9.981], [9.997, 10.316, 10.559], [8.837, 1.728, 7.379], [5.156, 6.067, 6.039], [8.263, 9.516, 8.935], [6.666, 4.734, 7.779], [5.213, 7.354, 9.236], [9.06, 4.766, 11.089], [4.788, 8.552, 5.492], [1.616, 1.353, 11.04], [0.65, 0.215, 16.134], [4.737, 2.256, 7.259], [7.594, 0.419, 11.112], [1.644, 3.34, 8.79], [6.424, 5.077, 6.185], [6.84, 0.373, 12.524], [9.218, 7.399, 20.091], [3.427, 2.75, 13.534], [9.067, 3.274, 11.708], [8.926, 6.031, 8.049], [8.643, 1.626, 8.987], [3.774, 10.405, 6.765], [2.78, 3.756, 12.444], [9.619, 8.172, 16.878], [4.245, 7.67, 7.996], [7.83, 5.786, 5.684], [5.232, 8.703, 10.16], [1.404, 4.589, 6.548], [7.726, 6.498, 14.899], [10.604, 8.945, 11.148], [8.938, 6.659, 6.539], [8.978, 0.225, 6.767], [1.736, 0.276, 13.431], [2.813, 1.052, 8.846], [10.392, 5.022, 10.201], [2.291, 2.27, 9.876], [8.394, 7.264, 17.521], [3.607, 6.346, 11.474], [6.027, 9.445, 12.589], [8.029, 9.513, 7.325], [5.383, 10.3, 18.52], [9.904, 1.716, 24.34], [4.656, 9.55, 23.24], [1.157, 8.11, 24.764], [6.405, 1.714, 24.341], [1.884, 9.565, 17.266], [9.904, 6.966, 24.339], [4.542, 9.891, 21.069], [2.906, 8.433, 22.947], [8.154, 9.552, 23.243], [2.906, 6.962, 24.336], [4.465, 4.138, 21.079], [1.152, 5.67, 24.706], [1.155, 4.299, 23.238], [9.997, 9.37, 20.169], [8.15, 5.672, 24.713], [2.746, 3.572, 20.346], [0.992, 4.432, 21.093], [8.156, 2.864, 24.767], [3.598, 1.859, 19.498], [6.405, 3.185, 22.951], [1.494, 1.947, 20.965], [8.156, 8.114, 24.767], [4.654, 8.111, 24.765], [8.154, 4.302, 23.241], [5.734, 4.799, 15.684], [9.783, 3.698, 13.529], [6.416, 10.323, 20.427], [9.974, 3.327, 19.301], [2.905, 3.182, 22.946], [4.653, 2.861, 24.765], [2.753, 0.329, 20.632], [8.15, 0.423, 24.715], [9.893, 0.463, 22.756], [9.993, 5.058, 15.254], [2.739, 5.601, 16.089], [1.158, 2.861, 24.764], [2.901, 0.458, 22.754], [0.933, 5.175, 16.847], [3.205, 0.49, 16.715], [5.382, 6.299, 17.977], [5.171, 8.345, 17.856], [1.819, 10.351, 18.968], [7.749, 5.545, 19.335], [2.674, 4.573, 18.608], [1.156, 9.549, 23.239], [9.904, 8.437, 22.952], [6.4, 0.462, 22.755], [1.152, 0.42, 24.708], [4.655, 4.3, 23.238], [2.902, 5.708, 22.754], [8.518, 3.901, 21.193], [0.94, 3.228, 16.719], [6.405, 6.963, 24.34], [6.399, 5.711, 22.753], [4.668, 1.493, 17.644], [8.233, 0.418, 17.056], [1.172, 9.521, 21.179], [4.656, 0.42, 24.711], [6.733, 8.232, 19.347], [6.406, 8.436, 22.952], [8.213, 9.668, 21.102], [9.893, 5.712, 22.754], [7.108, 10.239, 15.719], [10.015, 2.271, 20.938], [9.905, 3.187, 22.952], [2.905, 1.713, 24.338], [9.817, 5.25, 20.22], [4.655, 5.669, 24.71], [7.83, 3.746, 14.411], [3.259, 8.18, 17.572], [8.216, 3.545, 17.115], [4.008, 7.729, 12.232], [7.832, 0.224, 13.845], [2.044, 1.916, 15.204], [5.531, 2.894, 14.352], [10.286, 8.993, 18.108], [6.803, 1.636, 20.038], [5.978, 1.674, 12.689], [7.83, 5.027, 16.053], [8.978, 8.87, 15.528], [5.996, 8.698, 16.187], [9.72, 7.063, 14.043], [10.096, 10.479, 14.18], [0.36, 7.352, 16.183], [9.824, 1.81, 17.582], [3.821, 2.99, 16.288], [4.236, 4.813, 17.179], [9.736, 0.768, 19.676], [10.597, 5.746, 18.487], [5.408, 3.437, 18.206], [5.829, 1.273, 15.922], [6.47, 3.781, 20.228], [2.06, 6.366, 10.995], [10.26, 2.107, 14.484]]}, "run_times": ["melt and quench of 2 cells with the learned potential PET-MAD, 64 runs (167 atoms): 3,577 to 6,317 s each on 4 vCPUs (AMD EPYC, Intel Xeon).", "r²SCAN relaxation in VASP, 128 runs (167 atoms): 1,064 to 16,756 s each on 16 vCPUs (AMD EPYC, Intel Xeon).", "HSE06 single point in VASP, 4 runs (167 atoms): 1,799 to 2,546 s each on 16 vCPUs (AMD EPYC)."]}